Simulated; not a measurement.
{"formula": "Hf2AsP", "space_group": "R3m", "property": "optical response and colour of a metal", "method": {"name": "r²SCAN", "program": "dft", "known_error": "In our tests on 21 metals, its reflectance near 633 nm missed the measured one by 4 percentage points in the median, but by 19 to 28 in copper, TiN and AuAl₂, and in an earlier test by 38 in VN."}, "notes": ["The spectrum is that of independent particles, without local fields or spin–orbit coupling. The free electrons' damping isn't calculated, but taken as 0.1 eV. The transitions between bands are smeared by 0.1 eV, and their lifetimes, which would smooth peaks and dips, are left out.", "A reflectance is a flat surface's at normal incidence, and the colour is that of its mirror reflection in daylight. They and ε are means over polarisations. The film is free-standing and has that mean ε, and the sunlight is AM1.5G. The sphere is far smaller than the wavelength, and a value for a range is a mean over photon energy. The dip is the lowest clear local minimum from 390 to 750 nm, and its place is only rough."], "caution": "Some of these results are doubtful; see the notes after them.", "structure": {"cell": {"a": 3.678, "c": 19.212}, "sites": [["Hf", "3a", 0, 0, 0], ["Hf", "3a", 0, 0, 0.1832], ["As", "3a", 0, 0, 0.4238], ["P", "3a", 0, 0, 0.5927]], "relaxed_in": "r²SCAN", "starting_structure": "a calculated one from the Alexandria database"}, "values": {"unscreened_plasma_energy_of_free_electrons_eV": null, "polarisation_of_plasmon_and_onset": "none, as they are those of the mean ε", "lowest_plasmon_eV": null, "interband_onset_eV": null, "reflectance_percent": {"450 nm": 44, "550 nm": 50, "633 nm": 49, "650 nm": 49}, "permittivity_at_633_nm": {"ε1": 7.7, "ε2": 20}, "dip_in_reflectance": {"wavelength_nm": 430, "reflectance_percent": 43}, "interband_ε2": {"0.5 eV": 23, "0.75 eV": 49, "1 eV": 42, "1.25 eV": 31, "1.5 eV": 24, "2 eV": 20, "3 eV": 14, "5 eV": 10}, "colour_CIELAB": {"L*": 76, "a*": -3, "b*": 4, "C*": 5}, "sunlight_absorbed_by_an_opaque_piece_percent": 47, "daylight_through_a_10_nm_film_percent": 22, "width_of_hyperbolic_range_eV": 0.0, "absorption_of_a_small_sphere_in_water_um2_per_um3": {"400 to 700 nm": 13, "700 to 1350 nm": 4.7}, "mean_interband_ε2_from_800_to_2500_nm": 36}, "ground_state": {"method": "r²SCAN", "program": "dft", "energy_above_hull_meV_per_atom": 55, "magnetic_order": "none"}, "notes_on_the_results": {"notes": ["In this method it is a semimetal, whose few free carriers depend on how the Fermi level is smeared. Their plasma energy comes out about 1.5 eV (1.6 across c and 1.0 along c), which is too rough to count as a value, and the plasmon gets none either.", "Up to 8 eV, the mean ε₂ of the transitions between bands has local peaks of 52 at 0.8 eV and 18 at 3.2 eV. It is already over 1 at 0.3 eV, the lowest energy that is looked at, so no onset is given.", "At 633 nm, depending on the polarisation, it reflects 46% across c and 53% along c, a contrast of 7 points.", "The absorption of a small sphere of it in water has no strong, clear peak between 0.5 and 5 eV, but rises to 44 μm² per μm³ by 5 eV. The sphere's plasmon needs ε₁ near −3.5 and a small ε₂.", "From 4.42 eV to 5.61 eV, ε₁ is negative for one polarisation and positive for another, and that is the widest of several such stretches. But to count as hyperbolic it has to be larger in size than ε₂ in both, and no such range is 0.05 eV wide. Within that stretch it comes nearest at 5.19 eV, where ε is 1.2 + 10i across c and −1.2 + 10i along c.", "The remaining notes are on the crystal's structure and ground state.", "The crystal lies 55 meV per atom above another structure of this formula, one built by analogy with a form of Hf₂SbP, in space group P6_3/mmc."]}, "run_times": {"this_property": ["r²SCAN single point with independent-particle optics (4 atoms, 864 k-points, 70 bands, k·p interpolation between the k-points): 48 s on 4 vCPUs (Intel Xeon)."]}}